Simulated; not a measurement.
{"property": "adsorption energy beyond DFT", "adsorbate": "AlMe3", "adsorbate_name": "trimethylaluminium", "adsorbate_formula": "C3H9Al", "surface": "bare NiSi(010), in the setting Pnma, whose b is the shortest axis", "series": ["Adsorption of the methylaluminium chlorides on bare NiSi(010), in the setting Pnma, whose b is the shortest axis, changing the number of Cl", "Adsorption of compounds of Al on bare NiSi(010), in the setting Pnma, whose b is the shortest axis, changing the ligands", "Adsorption of the compounds MMe3 on bare NiSi(010), in the setting Pnma, whose b is the shortest axis, changing the central atom M", "Adsorption of AlMe3 on bare silicides and aluminides, changing the compound"], "definition": "The energy of the slab with one adsorbate, less those of the relaxed clean slab and the free adsorbate, so that a negative one means binding. It has no zero-point, thermal or spin–orbit term.", "slab": "The slab was cut from the bulk crystal, with 5 atomic layers. The lowest 2 are held at the bulk's places. Its cell has 40 Ni and 40 Si, and one adsorbate on one side, which is 0.89 per nm².", "structures": "A value beyond DFT is from single points on r²SCAN+rVV10's lattice and structures, and not at its own minimum. The structure with the adsorbate is the lowest found in which it stays whole, from poses that learned potentials proposed. Its Al is bonded to 2 Ni of the surface; 2 of its C are each bonded to 1 Ni of the surface.", "methods": {"RPA": "Exact exchange and the RPA's correlation on PBEsol's orbitals, with PAW, cutoffs of 570 eV for the orbitals and 200 eV for the response, and the DFT code's own corrections for that cutoff and for the mesh. It takes the whole slab, without spin, in a cell 24 Å high, with a shifted 2×2 mesh, and the free adsorbate in a box. The slab has Fermi–Dirac smearing of 0.1 eV.", "the functionals": "Plane-wave PAW DFT, with a dipole correction and Gaussian smearing of 0.2 eV, extrapolated to none. r²SCAN+rVV10 relaxed the slabs at a cutoff of 570 eV with a shifted 2×2 mesh, and their energies are single points with a shifted 3×3 mesh. rev-vdW-DF2 and vdW-DF2 each relaxed the lowest structure and its references again, with no search of its own (so a looser form may be lower in it) and with the slab scaled to its own lattice, at 510 eV (570 for vdW-DF2). The free adsorbate is in a box, at Γ with 0.01 eV of smearing, relaxed from a conformer that the learned potential OrbMol chose. The DFT code's cutoffs are the middle of a smooth edge, and its single points have its search for lower electronic states. The slab's runs have no spin."}, "known_errors": {"beyond DFT": "This sort of face and adsorbate is unchecked against measurements. In tests of convergence alone, a finer mesh or a higher response cutoff moved the RPA by 0.01 eV (1%) on average.", "the functionals": "This sort of face wasn't checked against measurements. On others r²SCAN+rVV10 mostly bound small adsorbates too strongly, with mean errors of 23% for atoms, radicals and CO on bare metals, 31% for other molecules there and 41% on bare conducting compounds. Against the RPA on its own structures, on Cu, Ru, Mo and TiN, r²SCAN+rVV10 bound molecules more strongly by 0.42 eV on average (44%, in 38 cases), and atoms and radicals by 0.45 eV (12%, in 17). rev-vdW-DF2 did so by 21% and 13%. In 70 random cases, two searches that were at least as thorough as this one differed by over 0.05 eV in five (by up to 1.2 eV, or about 50%), and in a sixth only one of them found a minimum with the molecule whole. So a lower structure is missed in a few per cent or more. In 25 cases, 1.3 to 2 times the area moved the energy by 0.02 eV on average (1%), and 0.19 at most. On ten metallic faces two more held layers moved CO's and O's energies by 0.06 eV on average (2%), and by 0.13 at most."}, "notes": ["This five-layer slab takes a (1×2) distortion of up to 0.5 Å, which is calculated and not a measured one, and an adsorbate can change it.", "The energies count from a single molecule, but its vapour can be largely dimers or larger clusters, from which it would bind less strongly.", "The energies here count from a higher, metastable form.", "In r²SCAN+rVV10 the search also met a lower product of a reaction, so the whole adsorbate is at best metastable."], "doubts": ["Some of these results are doubtful; see the notes after them."], "adsorption_energy_eV": {"RPA": -0.79, "r²SCAN+rVV10": -1.29, "rev-vdW-DF2": -1.02, "vdW-DF2": -0.33}, "agreement": "All the methods agree on the sign.", "structure": {"about": "In Å, from the slab's nearest atom, with z along the outward normal.", "cell_ang": [[10.179, 0.0, 0.0], [0.0, 11.095, 0.0], [0.0, 0.0, 28.0]], "adsorbate": ["Al 1.08 -1.14 1.82", "C 3.05 -0.33 2.03", "H 3.66 -1.09 2.50", "H 2.44 0.14 2.83", "H 3.70 0.51 1.74", "C -0.31 0.38 2.14", "H 0.29 0.98 2.83", "H -1.06 -0.17 2.71", "H -0.87 1.12 1.56", "C 0.90 -2.46 3.24", "H -0.04 -3.01 3.15", "H 1.71 -3.20 3.23", "H 0.90 -1.98 4.23"], "nearest_atoms_of_the_slab": ["Ni 0.00 0.00 0.00", "Ni 2.58 -0.79 -0.02", "Ni 5.07 0.09 -0.30", "Si 1.80 -3.21 -0.21", "Si -0.82 -2.21 -0.28", "Ni -2.55 -0.64 -0.38", "Si 4.43 -2.17 -0.33", "Si 1.59 1.54 -0.41", "Si -3.42 1.53 -0.30", "Si -1.44 0.93 -1.66", "Si 3.55 0.94 -1.68", "Si -0.87 4.27 -0.23", "Si 0.97 -0.83 -1.85", "Ni 0.05 2.66 -1.70", "Ni -0.01 -4.64 -0.31"]}, "notes_on_the_results": {"doubts": ["In vdW-DF2 the adsorbate moved the slab otherwise than in r²SCAN+rVV10, by up to 2.2 Å.", "In rev-vdW-DF2 an atom of the slab far from the adsorbate moved by 0.4 Å, so that value may depend on the size of the cell, and compare two forms of the slab."]}, "run_times": ["the RPA on PBEsol's orbitals, in the DFT code, 2 runs (80 to 93 atoms): 227 to 229 s each on one H200.", "the RPA on PBEsol's orbitals, for the free adsorbate, in the DFT code (13 atoms): 27 s on one H100."]}